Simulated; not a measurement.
{"material": "amorphous InGaZnO₄", "defect": "Fe in place of In", "method": "These results are calculated by density functional theory, in the hybrid HSE06 unless a key names another functional. The film is modelled by 6 periodic cells, with no surface, which were chosen from 8 for a low energy and a wide gap. First the learned potential PET-MAD-S 1.6 quenched them from the melt at about 60 K/ps, with springs to keep hot anions from pairing. r²SCAN then aged each by keeping whichever of over 100 local disturbances lowered it, and r²SCAN+rVV10 relaxed it to zero stress. Plain r²SCAN then relaxed its atoms once more. Each site is a random In atom of a cell. The film only relaxes about the defect, and isn't melted or annealed with it, so an impurity that was there during growth may be bonded otherwise. Our plane-wave PAW DFT code relaxed each charge at fixed volume and spin, first in r²SCAN (500 eV) from distorted starts and from the neighbouring charges' structures, and then in HSE06 (450 eV) from the best of those, at the k-point (¼, ¼, ¼), with Γ too for the band edges. Spin–orbit coupling and zero-point motion are left out. Charged cells have Kumagai and Oba's correction, and vertical levels that of Gake et al., both in our own code, with the film's dielectric constants from perturbation theory in r²SCAN, at Γ in one to three of its cells.", "known_error": "In our tests, mostly on vacancies, H and main-group guests in oxides and nitrides, a site's thermodynamic level in HSE06 moved by 0.05 eV in VASP at the same structures (root mean square), by 0.2 in a cell four times as large, and by 0.2 with 60% more starts, which moved a mean of six sites by 0.1. Most hardly moved, and a few by 1 eV or more. Those starts moved HSE06's vertical levels by 0.4 eV, and formation energies in both HSE06 and r²SCAN by 0.2, apart from two sites in Si₃N₄. Where we compared them, HSE06's gaps of such cells lay from about 1.5 eV under measured ones (SiO₂ and AlN) to about 1 over (Nb₂O₅), so whether a level near an edge is in a real film's gap isn't settled.", "check_against_measurements": "In HSE06, eleven vertical levels in amorphous oxides were 0.9 eV from measured absorption, photoemission and detrapping energies (root mean square), which misses our bar of 0.6, though an absorption also has the attraction that these leave out. The error in a change was 1.2 eV, against 2.1 for predicting none. HSE06's thermodynamic levels in two silicate glasses failed against redox potentials in melts: under 80% of pairs were in order, and changes were worse than predicting none. A melt compensates each charge and these cells don't, and the errors follow the defect's charge, by about 1 eV for each unit.", "definitions": "A level is the Fermi level at which two relaxed charges are equal in energy, whatever barrier lies between them. A vertical level keeps the atoms of its first charge, and has no attraction between electron and hole. Each method's edges are its own highest filled and lowest empty levels of the same cell with nothing added. They can be tail states, and they and the film's own traps can lie on the miscoordinated atoms that a fast quench leaves. U is the level at which a charge gains an electron less that at which it loses one. It is given only at sites where every carrier is on or beside the defect, and the spin on the Fe changes in both steps with no bond between anions made or broken, so its mean needn't be the difference of the mean levels. A carrier counts as spread if under about half of it lies in a sphere of 15 atoms' volume. So small a cell can't hold a shallow, hydrogen-like state. A state with no unpaired electron is spin-restricted. Each method has its own state of each charge, which is the lowest that it found, except that one with a spread carrier has to be 0.7 eV lower to count, and one with a carrier trapped elsewhere 0.5 eV. Charges that weren't tried can be lower, as the film itself can trap further carriers. A bond is any contact within 0.45 Å of the covalent radii's sum that no third atom bridges at over 80°. Formation energies have the Fermi level at the method's own valence edge, and exchange atoms with bcc Fe and tetragonal In. They leave out what the glass itself gained, where undoing the defect shows a gain. If the Fe held all the change, its formal valence would be the charge plus 3. An atom's spin or share is that in its Voronoi cell.", "charges_tried": ["+1", "0", "−1", "−2"], "site": "5 of 6", "place_angstrom": [9.82, 7.12, 0.9], "bonds_of_the_In_that_was_there_in_r2scan": "O at 2.09, O at 2.11, O at 2.14, O at 2.15, O at 2.17 Å", "the_host_cells_atoms_by_number_of_bonds_in_r2scan": {"Ga": {"4": 8, "5": 6, "6": 1}, "In": {"5": 9, "6": 6}, "O": {"3": 26, "4": 33, "5": 1}, "Zn": {"4": 9, "5": 6}}, "structure_before_relaxing_made_from_the_r2scan_host": {"lattice_angstrom": [[10.6, -0.059, 0.395], [-0.066, 11.175, 0.141], [0.393, 0.138, 10.858]], "positions_angstrom": {"Ga1": [1.38, 1.58, 4.5], "Ga2": [7.53, 7.0, 7.79], "Ga3": [9.62, 3.79, 11.62], "Ga4": [6.83, 8.03, 1.94], "Ga5": [9.24, 5.79, 5.77], "Ga6": [1.79, 3.6, 10.09], "Ga7": [7.7, 9.01, 9.91], "Ga8": [8.9, 9.95, 2.84], "Ga9": [10.63, 9.94, 10.48], "Ga10": [6.16, 10.02, 4.34], "Ga11": [10.18, 0.3, 7.82], "Ga12": [4.55, 5.73, 8.02], "Ga13": [0.6, 0.94, 1.08], "Ga14": [3.79, 7.86, 2.95], "Ga15": [2.96, 10.73, 3.1], "In16": [4.74, 8.88, 8.29], "In17": [4.04, 1.18, 6.01], "In18": [5.61, 6.95, 5.17], "In19": [6.97, 5.19, 2.85], "In20": [2.23, 6.42, 6.03], "In21": [8.05, 1.34, 9.71], "In22": [6.56, 4.03, 5.97], "In23": [4.73, 2.64, 8.94], "In24": [10.04, 5.07, 8.82], "In25": [2.7, 0.05, 8.93], "In26": [8.59, 1.82, 3.44], "In27": [10.65, 8.45, 7.77], "In28": [0.81, 7.82, 3.64], "In29": [0.23, 4.5, 3.02], "O30": [0.6, 2.84, 11.37], "O31": [8.21, 6.08, 9.19], "O32": [2.21, 4.14, 2.46], "O33": [0.51, 6.43, 2.05], "O34": [2.48, 11.25, 4.87], "O35": [0.88, 3.6, 8.49], "O36": [1.32, 8.24, 10.39], "O37": [10.33, 5.34, 10.89], "O38": [8.12, 6.76, 2.06], "O39": [5.58, 7.15, 3.04], "O40": [2.74, 2.77, 5.14], "O41": [0.54, 1.57, 6.31], "O42": [2.83, 6.67, 3.99], "O43": [5.39, 4.55, 9.18], "O44": [3.86, 10.44, 7.25], "O45": [8.47, 1.33, 7.61], "O46": [1.84, 1.09, 2.49], "O47": [6.68, 8.7, 5.5], "O48": [3.15, 2.37, 10.46], "O49": [8.86, 3.96, 2.55], "O50": [7.97, 11.05, 4.67], "O51": [1.2, -0.35, -0.07], "O52": [6.78, 8.56, 8.34], "O53": [3.13, 1.77, 7.86], "O54": [9.65, 8.81, 4.06], "O55": [5.58, 0.54, 4.77], "O56": [8.51, 3.34, 10.25], "O57": [6.19, 5.92, 7.02], "O58": [2.16, 9.14, 2.52], "O59": [5.65, 2.38, 6.96], "O60": [4.06, 10.01, 10.06], "O61": [4.07, 7.58, 6.56], "O62": [4.29, 9.35, 4.07], "O63": [10.51, 2.56, 4.36], "O64": [3.48, 7.29, 1.2], "O65": [7.12, 10.67, 10.28], "O66": [7.86, 2.65, 5.19], "O67": [10.95, 5.73, 5.14], "O68": [5.98, 4.92, 0.96], "O69": [9.68, 0.44, 2.34], "O70": [9.35, 9.18, 1.2], "O71": [4.34, 11.2, 1.99], "O72": [1.4, 8.38, 5.66], "O73": [4.21, 7.08, 9.25], "O74": [0.95, 6.62, 7.83], "O75": [9.0, 7.33, 6.73], "O76": [7.11, 1.85, 1.99], "O77": [5.32, 4.84, 4.45], "O78": [6.61, 8.07, 11.09], "O79": [1.01, 10.21, 8.31], "O80": [9.51, 10.02, 7.08], "O81": [9.87, 11.61, 9.85], "O82": [7.02, 9.69, 2.68], "O83": [9.47, 8.56, 9.65], "O84": [2.6, 5.19, 10.42], "O85": [4.55, 2.83, 2.53], "O86": [6.02, 1.85, 10.33], "O87": [9.13, 4.42, 7.02], "O88": [7.72, 5.6, 4.8], "O89": [3.25, 4.88, 7.04], "Zn90": [2.38, 8.95, 0.52], "Zn91": [7.26, 0.97, 6.08], "Zn92": [7.14, 4.77, 10.0], "Zn93": [3.66, 4.05, 3.83], "Zn94": [3.07, 9.4, 5.75], "Zn95": [8.57, 9.28, 5.63], "Zn96": [1.99, 3.18, 6.99], "Zn97": [5.28, 6.62, 10.97], "Zn98": [5.12, -0.26, 0.12], "Zn99": [5.55, 1.21, 2.92], "Zn100": [2.28, 5.76, 1.36], "Zn101": [5.82, 2.95, 1.01], "Zn102": [2.97, 2.49, 1.53], "Zn103": [9.54, 2.65, 6.36], "Zn104": [2.14, 6.77, 9.43], "Fe105": [9.82, 7.12, 0.9]}}, "gap_in_hse06_ev": 2.5, "gap_in_r2scan_ev": 1.34, "levels": [{"charges": "+1/0", "above_valence_edge_in_hse06_ev": 0.69, "below_conduction_edge_in_hse06_ev": 1.81, "above_valence_edge_in_r2scan_ev": 0.53}, {"charges": "0/−1", "above_valence_edge_in_hse06_ev": 3.26, "below_conduction_edge_in_hse06_ev": -0.76, "notes_on_hse06": ["Here it lies above the conduction edge, so charge −1 is at best metastable."]}, {"charges": "−1/−2", "above_valence_edge_in_hse06_ev": null, "below_conduction_edge_in_hse06_ev": null, "notes_on_hse06": ["Here there is no value, as a carrier is spread over the cell at charge −2."]}], "vertical_levels": [{"from_charge": "+1", "to_charge": "0", "above_valence_edge_in_hse06_ev": 1.93, "below_conduction_edge_in_hse06_ev": 0.57}, {"from_charge": "−1", "to_charge": "0", "above_valence_edge_in_hse06_ev": 2.23, "below_conduction_edge_in_hse06_ev": 0.27}], "u_by_charge_in_hse06_ev": {"0": 2.57}, "states_in_hse06": [{"charge": "+1", "unpaired_electrons": 4, "carriers": "on or beside the defect", "lowest_of_the_charges_tried_at_fermi_levels": "below 0.69 eV", "formation_energy_in_r2scan_ev": 0.15, "correction_included_in_hse06_ev": 0.07, "bonds_of_the_added_Fe": "O at 1.82, O at 1.83, O at 1.91, O at 1.92, O at 1.93 Å", "atoms_with_most_spin": [{"atom": "Fe105", "spin": 3.58}, {"atom": "O33", "spin": 0.16, "from_the_added_atom_angstrom": 1.9, "bonds": "Fe at 1.93, Zn at 2.05, In at 2.15, In at 2.21 Å"}], "other_minima": [{"uncorrected_energy_over_this_in_hse06_ev": -0.07, "unpaired_electrons": 6, "carriers": "some trapped elsewhere in the film"}], "unpaired_electrons_tried_in_either_method": [0, 2, 4, 6], "starts": {"HSE06": 2, "r²SCAN": 13}, "largest_force_ev_per_angstrom": 0.006, "relaxed_positions_of_atoms_that_moved_over_0.15_angstrom": {"Ga11": [10.04, 0.42, 7.73], "O36": [1.17, 7.91, 10.66], "O37": [10.27, 5.54, 11.0], "O38": [8.31, 6.78, 1.93], "O70": [9.46, 8.94, 1.19], "O79": [1.24, 9.8, 8.57], "O80": [9.78, 10.1, 6.93], "O83": [9.4, 8.7, 9.51], "Fe105": [9.9, 7.09, 1.07]}}, {"charge": "0", "unpaired_electrons": 5, "carriers": "on or beside the defect", "lowest_of_the_charges_tried_at_fermi_levels": "above 0.69 eV", "formation_energy_in_r2scan_ev": 0.68, "bonds_of_the_added_Fe": "O at 1.93, O at 1.95, O at 1.97, O at 2.03, O at 2.06 Å", "atoms_with_most_spin": [{"atom": "Fe105", "spin": 4.29}, {"atom": "O33", "spin": 0.15, "from_the_added_atom_angstrom": 1.9, "bonds": "Fe at 1.93, Zn at 2.03, In at 2.14, In at 2.23 Å"}, {"atom": "O38", "spin": 0.13, "from_the_added_atom_angstrom": 1.9, "bonds": "Ga at 1.82, Fe at 1.95, In at 2.11 Å"}, {"atom": "O37", "spin": 0.12, "from_the_added_atom_angstrom": 2.0, "bonds": "Ga at 1.86, Fe at 1.97, In at 2.13 Å"}], "unpaired_electrons_tried_in_either_method": [1, 3, 5], "starts": {"HSE06": 1, "r²SCAN": 10}, "largest_force_ev_per_angstrom": 0.044, "relaxed_positions_of_atoms_that_moved_over_0.15_angstrom": {"O36": [1.22, 8.15, 10.5], "O37": [10.27, 5.47, 10.96], "O70": [9.35, 9.01, 1.16], "O80": [9.62, 10.07, 6.98], "Fe105": [9.88, 7.05, 1.06]}}, {"charge": "−1", "unpaired_electrons": 4, "carriers": "on or beside the defect", "correction_included_in_hse06_ev": 0.19, "bonds_of_the_added_Fe": "O at 2.00, O at 2.09, O at 2.12, O at 2.13, O at 2.14 Å", "atoms_with_most_spin": [{"atom": "Fe105", "spin": 3.72}], "unpaired_electrons_tried_in_either_method": [0, 2, 4], "starts": {"HSE06": 2, "r²SCAN": 12}, "largest_force_ev_per_angstrom": 0.035, "relaxed_positions_of_atoms_that_moved_over_0.15_angstrom": {"O50": [7.88, 11.11, 4.77], "O70": [9.19, 9.13, 1.07], "O80": [9.65, 10.09, 6.92], "O83": [9.43, 8.66, 9.45]}}, {"charge": "−2", "unpaired_electrons": 5, "carriers": "some spread over the cell", "bonds_of_the_added_Fe": "O at 1.92, O at 1.95, O at 1.96, O at 2.03, O at 2.06 Å", "atoms_with_most_spin": [{"atom": "Fe105", "spin": 4.27}, {"atom": "O33", "spin": 0.16, "from_the_added_atom_angstrom": 1.9, "bonds": "Fe at 1.92, Zn at 2.03, In at 2.14, In at 2.25 Å"}, {"atom": "O38", "spin": 0.13, "from_the_added_atom_angstrom": 1.9, "bonds": "Ga at 1.82, Fe at 1.95, In at 2.13 Å"}, {"atom": "O37", "spin": 0.12, "from_the_added_atom_angstrom": 2.0, "bonds": "Ga at 1.86, Fe at 1.96, In at 2.14 Å"}], "other_minima": [{"uncorrected_energy_over_this_in_hse06_ev": 0.04, "unpaired_electrons": 3}], "unpaired_electrons_tried_in_either_method": [1, 3, 5], "starts": {"HSE06": 4, "r²SCAN": 12}, "largest_force_ev_per_angstrom": 0.03, "relaxed_positions_of_atoms_that_moved_over_0.15_angstrom": {"O36": [1.23, 8.15, 10.5], "O37": [10.27, 5.48, 10.97], "O70": [9.36, 9.01, 1.17], "O80": [9.63, 10.08, 6.99], "Fe105": [9.89, 7.05, 1.07]}}]}